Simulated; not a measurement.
{"formula": "Fe3Rh4Pt", "space_group": "Pmma", "property": "relaxed structure and formation energy", "method": {"name": "r²SCAN", "program": "dft", "known_error": "On magnetic metals in our tests, it missed measured formation enthalpies by 0.08 eV per atom and volumes by 2% on average. Its competing phases and elements may have used any of our builds. Put on one zero, their energies agreed within 0.13 meV per atom in nine of ten, but about one magnetic run in fifty ended in another state."}, "notes": ["A learned potential took the relaxation's first steps, and DFT finished it. No distortion of lower symmetry was looked for, except any that an order of spins or orbitals brings, so the crystal may be unstable against one.", "The values with spin–orbit coupling rest on a further run, with no atom moved and the spins started along c. All the others leave it out.", "The hull is built from a list of measured and predicted phases of these elements, in the same method. Most of those were relaxed by a learned potential and then loosely by DFT, which in a few left the potential's cell as it was.", "In our tests the cohesive energies of 22 transition metals missed by 0.4 eV per atom on average, and a compound carries its elements' errors in proportion.", "The states at the Fermi level are averaged over about 0.1 eV.", "A label such as Fe1 counts that element's sites, in the structure's order.", "The formation energy is relative to ferromagnetic bcc Fe, fcc Rh and fcc Pt.", "Our list of phases has no other structure of this formula, so none was compared.", "r²SCAN puts the magnetic metals Cr, Fe and Co too low in energy beside many of their compounds, so one that has been made can seem unstable, most of all where that element is among its competing phases. In our tests, the formation energies of CoSb, Co₂P, Zr₂Co, HfCo₂, FeGe, FeSi and Cr₃Si lay about 0.1 to 0.2 eV per atom above measured ones, but those of Pt's alloys with Cr or Fe (CrPt₃, FePt, FePt₃ and Fe₃Pt) lay about as far below.", "r²SCAN can give a metal moments that are too large, or that the real one lacks, and can choose the wrong order."], "structure": {"cell": {"a": 8.705, "b": 5.524, "c": 4.508}, "sites": [["Fe", "2a", 0, 0, 0], ["Fe", "2e", 0.25, 0, 0.3731], ["Fe", "2f", 0.25, 0.5, 0.3623], ["Rh", "4h", 0, 0.2443, 0.5], ["Rh", "4k", 0.25, 0.247, 0.8668], ["Pt", "2b", 0, 0.5, 0]], "relaxed_in": "r²SCAN", "before_relaxation": {"source": "a calculated one from the Alexandria database", "space_group": "Pmma", "cell": {"a": 8.734, "b": 5.469, "c": 4.61}, "sites": [["Fe", "2a", 0, 0, 0], ["Fe", "2e", 0.25, 0, 0.3389], ["Fe", "2f", 0.25, 0.5, 0.3409], ["Rh", "4h", 0, 0.2448, 0.5], ["Rh", "4k", 0.25, 0.2451, 0.8448], ["Pt", "2b", 0, 0.5, 0]]}}, "values": {"formation_energy_eV_per_atom": -0.134, "energy_above_hull_meV_per_atom": 88, "cohesive_energy_eV_per_atom": 5.31, "band_gap_eV": 0.0, "states_at_fermi_level_per_eV_per_atom": 0.76, "unenhanced_sommerfeld_coefficient_mJ_per_K2_per_mol_of_atoms": 1.78, "density_g_per_cm3": 11.86, "volume_Å3_per_atom": 13.55, "magnetic_order": "antiferromagnetic", "kind_of_order_is_decided_in_this_method": true, "net_moment_μB_per_formula_unit": 0.0, "formation_energy_with_spin_orbit_eV_per_atom": -0.135, "band_gap_with_spin_orbit_eV": 0.0, "states_at_fermi_level_with_spin_orbit_per_eV_per_atom": 0.75, "dimensions_of_bonding": 3, "is_polar": false, "nearest_neighbours_Å": {"Fe–Rh": 2.61, "Rh–Pt": 2.66}, "neighbours": {"Fe1": "8 Rh (4 at 2.63 and 4 at 2.64 Å), 2 Fe at 2.75 Å and 2 Pt at 2.76 Å [cuboctahedron]", "Fe2": "8 Rh (2 at 2.61, 4 at 2.62 and 2 at 2.66 Å) and 4 Fe (2 at 2.75 and 2 at 2.76 Å) [anticuboctahedron]", "Fe3": "8 Rh (2 at 2.64 and 6 at 2.67 Å), 2 Pt at 2.72 Å and 2 Fe at 2.76 Å [anticuboctahedron]", "Rh1": "6 Fe (2 at 2.62, 2 at 2.63 and 2 at 2.67 Å), 2 Pt at 2.66 Å and 4 Rh (1 at 2.70, 2 at 2.73 and 1 at 2.83 Å) [cuboctahedron]", "Rh2": "6 Fe at 2.61 to 2.67 Å, 2 Pt at 2.66 Å and 4 Rh (3 at 2.73 and 1 at 2.80 Å) [anticuboctahedron]", "Pt": "8 Rh at 2.66 Å and 4 Fe (2 at 2.72 and 2 at 2.76 Å) [cuboctahedron]"}, "lowest_mixture_of_other_formulas": [{"formula": "FeRh", "space_group": "Pm-3m", "share_of_atoms": 0.5, "formation_energy_eV_per_atom": -0.235, "structure_is_from": "the Materials Project"}, {"formula": "FeRh2Pt", "space_group": "P4/mmm", "share_of_atoms": 0.5, "formation_energy_eV_per_atom": -0.21, "structure_is_from": "OQMD"}], "energy_above_that_mixture_meV_per_atom": 88}, "run_times": {"relaxation_and_ground_state": ["The learned potential PET-OMat, first guess at the structure, which DFT may not use (16 atoms): 11 s on 4 vCPUs (AMD EPYC).", "r²SCAN single point, 2 runs (16 atoms): 41 s (210 k-points, light settings) and 46 s (48 k-points, spin-polarised) on 4 vCPUs (Intel Xeon).", "r²SCAN single point, 41 runs (spin-polarised): from 8 s (16 atoms, 210 k-points, light settings) to 1.8 min (32 atoms, 120 k-points, light settings) on 16 vCPUs, summing to 28 min.", "r²SCAN relaxation, 5 runs (spin-polarised): from 41 s (16 atoms, 180 k-points, 5 steps) to 3.4 min (32 atoms, 192 k-points, 5 steps) on 16 vCPUs (Intel Xeon), summing to 7.3 min.", "r²SCAN single point with band energies (32 atoms, 192 k-points, bands at 120 k-points, spin-polarised): 3.2 min on 16 vCPUs (Intel Xeon).", "r²SCAN single point with density of states (32 atoms, 54 k-points, 432-point k-mesh for the density of states, spin-polarised): 66 s on 16 vCPUs (Intel Xeon).", "r²SCAN+SOC single point with density of states (32 atoms, 54 k-points, 432-point k-mesh for the density of states): 5.3 min on 16 vCPUs (Intel Xeon).", "Together these used 12 vCPU-hours."]}}